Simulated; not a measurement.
{"formula": "Ag4CdGe2S7", "space_group": "Cc", "property": "surface energy and band edges", "of": {"face": "(1 1 0)", "terminations": ["half a plane of S, with Ag at 0.27 Å beneath it as cut", "half a plane of S, with Cd at 0.14 Å and GeS at 0.65 Å beneath it as cut"]}, "method": {"name": "r²SCAN on a slab", "program": "dft"}, "notes": ["The cut leaves half of one plane on each side, and a face that ends in a whole plane can have very different values.", "The cut breaks 7.0 Ag–S (2.54 to 2.70 Å), 1.5 Cd–S (2.57 Å) and 1.5 Ge–S (2.22 to 2.29 Å) bonds per nm², for the two new faces together.", "The slab's two sides differ, so its energy and stress are their means, and any pair of numbers is in the order of the terminations.", "The slab is bare and stoichiometric. A learned potential (PET-OMat) chose its cut.", "The remaining notes are on the crystal's structure and ground state.", "r²SCAN puts Cu's and Ag's filled d levels too high, so such a compound's gap is typically 0.6 to 1.1 eV too narrow, and can close."], "caution": "Some of these results are doubtful; see the notes after them.", "values": {"mean_surface_energy_J_per_m2": null, "ionisation_energy_eV": null, "electron_affinity_eV": null}, "structure": {"cell": {"a": 17.568, "b": 6.834, "c": 10.588, "beta": 93.36}, "sites": [["Ag", "4a", 0, 0.1178, 0], ["Ag", "4a", 0.0683, 0.2998, 0.3547], ["Ag", "4a", 0.2182, 0.3148, 0.0744], ["Ag", "4a", 0.2752, 0.1703, 0.4543], ["Cd", "4a", 0.4275, 0.1697, 0.1657], ["Ge", "4a", 0.138, 0.1799, 0.711], ["Ge", "4a", 0.349, 0.3279, 0.7849], ["S", "4a", 0.046, 0.3245, 0.8143], ["S", "4a", 0.1098, 0.1252, 0.1656], ["S", "4a", 0.1636, 0.3421, 0.5412], ["S", "4a", 0.2445, 0.1722, 0.8571], ["S", "4a", 0.3185, 0.3591, 0.2557], ["S", "4a", 0.3895, 0.1852, 0.6127], ["S", "4a", 0.4398, 0.2917, 0.9379]], "relaxed_in": "r²SCAN", "starting_structure": "a calculated one from the Materials Project", "slab": {"atoms": 168, "thickness_A": 19.1, "surface_cell": {"a": 10.59, "b": 18.85, "gamma": 86.9}}}, "ground_state": {"method": "r²SCAN", "program": "dft", "energy_above_hull_meV_per_atom": 4, "magnetic_order": "none"}, "notes_on_the_results": {"notes": ["As cut, the slab has an electric field inside, from a polar cut or from charge that passes between its sides, and it wasn't relaxed. Another termination of this face needn't have one. Such a field tilts a slab's levels, and makes its energy depend on its thickness. So its figures are unreliable, and none is given as a value."], "on_the_method": {"known_error": "None applies, since it gives no value."}}, "run_times": {"this_property": ["The learned potential PET-OMat, first guess at the structure, which DFT may not use (28 atoms): 10 s on 4 vCPUs (AMD EPYC).", "The learned potential PET-OMat, screening and relaxations of candidate slabs, 7 runs: from 94 s (at most 128 atoms, 1 face) to 12 min (at most 128 atoms, 17 faces) on 16 vCPUs, summing to 29 min.", "r²SCAN single point, 37 runs: from 17 s (28 atoms, 36 k-points) to 15 min (168 atoms, 18 k-points, cell with vacuum) on 16 vCPUs (AMD EPYC), summing to 2.3 h.", "r²SCAN single point, 4 runs (28 atoms): from 32 s (18 k-points) to 46 s (24 k-points) on 4 vCPUs (AMD EPYC), summing to 2.8 min.", "r²SCAN relaxation in a fixed cell, 3 runs (cell with vacuum): from 2.0 min (84 atoms, 3 k-points, 9 steps) to 10 min (140 atoms, 12 k-points, 6 steps) on 16 vCPUs (AMD EPYC), summing to 23 min.", "r²SCAN single point with band energies, 2 runs: 20 s (28 atoms, 30 k-points, bands at 1 k-point) and 15 min (140 atoms, 24 k-points, bands at 11 k-points, cell with vacuum) on 16 vCPUs (AMD EPYC).", "r²SCAN single point with band energies (28 atoms, 15 k-points, bands at 1 k-point): 30 s on 4 vCPUs (AMD EPYC).", "HSE06 single point with band energies (28 atoms, 30 k-points, bands at 2 k-points): 93 s on 32 vCPUs (AMD EPYC).", "HSE06 single point (84 atoms, 6 k-points, cell with vacuum): 2.3 h on 32 vCPUs (Intel Xeon).", "Together these used 128 vCPU-hours.", "These runs were for 11 cuts of its faces together."]}}